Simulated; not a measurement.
{"formula": "Y4BiPTe2", "space_group": "P2/m", "property": "electric field gradients and quadrupole couplings", "method": {"name": "r²SCAN+rVV10", "program": "dft", "known_error": "In our tests on 74 crystals, 83 quadrupole couplings of various elements lay typically 10% from the measured ones, and within 25% four times in five, though small ones can be far off."}, "notes": ["The gradients are for atoms at rest. Vzz is the tensor's principal value of largest size. A coupling is the size of eQVzz/h, for the isotope's tabulated quadrupole moment Q (Stone, IAEA, INDC(NDS)-0833, 2021, and for Bi arXiv:2503.19488). A site's number counts its element's sites in the structure's order. The gradients are calculated with harder PAW data than usual, which can change the gradients at elements other than Bi by about a tenth.", "Spin–orbit coupling is left out, which can move the gradients at and beside Bi and Te. In our tests it moved some heavy elements' by next to nothing, and Bi's in Bi₂Se₃ by over half."], "caution": "Some of these results are doubtful; see the notes after them.", "structure": {"cell": {"a": 7.464, "b": 4.253, "c": 7.456, "beta": 109}, "sites": [["Y", "2m", 0.2188, 0, 0.7201], ["Y", "2n", 0.2303, 0.5, 0.2662], ["Bi", "1a", 0, 0, 0], ["P", "1f", 0, 0.5, 0.5], ["Te", "1e", 0.5, 0.5, 0], ["Te", "1g", 0.5, 0, 0.5]], "relaxed_in": "r²SCAN+rVV10", "starting_structure": "a calculated one from the Alexandria database"}, "values": {"sites": {"Y1": {"Vzz_1e21_V_per_m2": -0.5, "asymmetry": 0.21}, "Y2": {"Vzz_1e21_V_per_m2": 0.58, "asymmetry": 0.71}, "Bi": {"Vzz_1e21_V_per_m2": 2.69, "asymmetry": 0.34, "Vzz_axis": "at 46° to its shortest bond (to Y)", "isotope": "209Bi", "quadrupole_coupling_size_MHz": 27.4, "highest_NQR_line_MHz": 4.53}, "P": {"Vzz_1e21_V_per_m2": -0.59, "asymmetry": 0.29}, "Te1": {"Vzz_1e21_V_per_m2": 3.66, "asymmetry": 0.8}, "Te2": {"Vzz_1e21_V_per_m2": -3.15, "asymmetry": 0.31}}}, "ground_state": {"method": "r²SCAN+rVV10", "program": "dft", "energy_above_hull_meV_per_atom": 42, "magnetic_order": "none"}, "notes_on_the_results": {"notes": ["By Löwdin's projections, Bi's p orbital along the axis of Vzz holds 1.32 electrons, and the two across it 1.32 each on average. These counts move charge from anions to cations, so they compare only between sites with like neighbours, and to about 0.03 electron. In our tests an imbalance of under 0.2 electron followed the gradient poorly.", "At Y1, Y2, P, Te1 and Te2, a coarser mesh of k-points may change the gradient by up to a quarter, or by 0.04 × 10²¹ V/m² where it is small.", "Where the asymmetry is near 1, Vzz's sign and axis say little."]}, "run_times": {"this_property": ["r²SCAN+rVV10 single point with electric field gradients, 2 runs (8 atoms, 800 eV cutoff): 45 s (864 k-points) and 79 s (1,760 k-points) on 16 vCPUs (AMD EPYC).", "r²SCAN+rVV10 single point (8 atoms, 384 k-points): 9 s on 16 vCPUs (AMD EPYC).", "Together these used 35 vCPU-minutes."]}}